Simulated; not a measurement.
{"formula": "Ba5Nb2O10", "space_group": "Cmc2_1", "property": "relaxed structure and formation energy", "method": {"name": "r²SCAN", "program": "dft", "known_error": "On oxides and halides in our tests, it missed measured formation enthalpies by 0.07 eV per atom and volumes by 1% on average. Its competing phases and elements may have used any of our builds. Put on one zero, their energies agreed within 0.13 meV per atom in nine of ten, but about one magnetic run in fifty ended in another state."}, "notes": ["The hull is built from a list of measured and predicted phases of these elements, in the same method. Most of those were relaxed by a learned potential and then loosely by DFT, which in a few left the potential's cell as it was.", "In our tests the cohesive energies of 22 transition metals missed by 0.4 eV per atom on average, and a compound carries its elements' errors in proportion.", "A label such as Ba1 counts that element's sites, in the structure's order.", "The formation energy is relative to bcc Ba, bcc Nb and O₂ molecules.", "Our list of phases has no other structure of this formula, so none was compared.", "The relaxed crystal is itself among the listed phases, one from the Materials Project.", "In a wide-gap oxide of Ti, V, Nb, Ta, Mo or W, the gap in r²SCAN is typically 0 to 15% below the measured edge of absorption, by our tests."], "values": {"formation_energy_eV_per_atom": -3.092, "energy_above_hull_meV_per_atom": 17, "cohesive_energy_eV_per_atom": 6.12, "band_gap_eV": 3.2, "gap_is_direct": false, "least_direct_gap_eV": 3.24, "density_g_per_cm3": 5.88, "volume_Å3_per_atom": 17.15, "magnetic_order": "none", "dimensions_of_bonding": 3, "is_polar": true, "nearest_neighbours_Å": {"Nb–O": 1.88, "Ba–O": 2.48}, "neighbours": {"Ba1": "10 O at 2.56 to 3.27 Å", "Ba2": "8 O at 2.57 to 3.02 Å [2 more O at 3.33 Å]", "Ba3": "6 O at 2.54 to 2.83 Å [1 more O at 3.53 Å]", "Ba4": "12 O at 2.77 to 3.31 Å [BaO₁₂ anticuboctahedron]", "Ba5": "8 O (4 at 2.48 to 2.75 and 4 at 3.17 to 3.24 Å)", "Nb1 and Nb2": "6 O at 1.88 to 2.25 Å [NbO₆ octahedron, uneven bonds, angles 76 to 100°]", "O1": "5 Ba (3 at 2.56 to 2.58 and 2 at 3.17 Å)", "O2 and O5": "2 Nb at 2.01 to 2.25 Å (87 to 88° apart) and 4 Ba at 2.74 to 3.15 Å", "O3": "1 Nb at 1.88 Å and 5 Ba at 2.74 to 3.31 Å", "O4": "1 Nb at 1.94 Å and 4 Ba (1 at 2.48, 1 at 2.77 and 2 at 3.02 Å)", "O6": "1 Nb at 1.92 Å and 5 Ba (3 at 2.54 to 2.86 and 2 at 3.24 to 3.27 Å)", "O7": "1 Nb at 1.89 Å and 4 Ba (3 at 2.64 to 2.85 and 1 at 3.22 Å)"}, "shortest_distances_of_other_pairs_Å": {"Nb–Nb": 2.93, "Ba–Nb": 3.49, "Ba–Ba": 3.55}, "lowest_mixture_of_other_formulas": [{"formula": "Ba6Nb2O11", "space_group": "P1", "share_of_atoms": 0.559, "formation_energy_eV_per_atom": -3.081, "structure_is_by_analogy": true}, {"formula": "Ba4Nb2O9", "space_group": "P6_3/m", "share_of_atoms": 0.441, "formation_energy_eV_per_atom": -3.145, "structure_is_from": "the Materials Project"}], "energy_above_that_mixture_meV_per_atom": 17}, "structure": {"cell": {"a": 6.045, "b": 10.603, "c": 18.197}, "sites": [["Ba", "4a", 0, 0.0038, 0], ["Ba", "4a", 0, 0.0047, 0.2302], ["Ba", "4a", 0, 0.3111, 0.3874], ["Ba", "4a", 0, 0.3245, 0.6139], ["Ba", "4a", 0, 0.3477, 0.8425], ["Nb", "4a", 0, 0.3356, 0.0355], ["Nb", "4a", 0, 0.3407, 0.1967], ["O", "4a", 0, 0.071, 0.366], ["O", "4a", 0, 0.193, 0.1272], ["O", "4a", 0, 0.4769, 0.9734], ["O", "4a", 0, 0.4874, 0.7332], ["O", "8b", 0.2218, 0.407, 0.1109], ["O", "8b", 0.2289, 0.2373, 0.9904], ["O", "8b", 0.2398, 0.2847, 0.2549]], "relaxed_in": "r²SCAN", "before_relaxation": {"source": "a calculated one from the Alexandria database", "space_group": "Cmc2_1", "cell": {"a": 6.135, "b": 10.888, "c": 18.378}, "sites": [["Ba", "4a", 0, 0.0036, 0], ["Ba", "4a", 0, 0.0052, 0.2317], ["Ba", "4a", 0, 0.3126, 0.3908], ["Ba", "4a", 0, 0.3182, 0.6144], ["Ba", "4a", 0, 0.3466, 0.8407], ["Nb", "4a", 0, 0.3326, 0.0366], ["Nb", "4a", 0, 0.3442, 0.1989], ["O", "4a", 0, 0.077, 0.3671], ["O", "4a", 0, 0.1944, 0.1339], ["O", "4a", 0, 0.4671, 0.9707], ["O", "4a", 0, 0.4807, 0.7291], ["O", "8b", 0.2244, 0.4031, 0.1104], ["O", "8b", 0.2266, 0.2283, 0.994], ["O", "8b", 0.2394, 0.2965, 0.2602]]}}, "notes_on_the_results": {"notes": ["DFT reaches this structure both by itself and after a learned potential has taken the relaxation's first steps. No distortion of lower symmetry was looked for, except any that an order of spins or orbitals brings, so the crystal may be unstable against one.", "Through its 6 to 12 O, each Ba shares faces with 4 to 8 Ba and 0 to 6 Nb, edges with 0 to 4 Ba and 0 to 1 Nb, and corners with 6 to 11 Ba and 0 to 4 Nb. Through its 6 O, Nb1 shares faces with 7 Ba and 1 Nb, and corners with 6 Ba. Through its 6 O, Nb2 shares faces with 5 Ba and 1 Nb, an edge with 1 Ba, and corners with 7 Ba.", "No moments survive from a start with parallel spins.", "The band gap is indirect, from a point near k = (0.22, 1, 0) to Γ. The least direct gap lies at Γ. Here k is in the reciprocal axes of the conventional cell."]}, "run_times": {"relaxation_and_ground_state": ["The learned potential PET-MAD, first guess at the structure, which DFT may not use (34 atoms): 11 s on 4 vCPUs (Intel Xeon).", "r²SCAN single point, 2 runs (34 atoms): 20 s (24 k-points, spin-polarised) and 23 s (72 k-points) on 16 vCPUs (AMD EPYC).", "r²SCAN single point (34 atoms, 16 k-points, spin-polarised): 46 s on 4 vCPUs (AMD EPYC).", "r²SCAN relaxation, 2 runs (34 atoms, 7 steps): 21 s (24 k-points) and 22 s (12 k-points) on 16 vCPUs (AMD EPYC).", "r²SCAN single point with band energies, 2 runs (34 atoms, 24 k-points, bands at 28 k-points): 29 to 31 s each on 16 vCPUs (AMD EPYC).", "Together these used 43 vCPU-minutes."]}}